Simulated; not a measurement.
{"formula": "CsNpSbO6", "space_group": "Imma", "property": "relaxed structure and formation energy", "method": {"name": "r²SCAN+U (U = 1 eV on Np)", "program": "dft", "known_error": "On 18 oxides and halides of Np and Pu in our tests, each left out of the fit of its elements' energies, it missed measured formation enthalpies by 0.04 eV per atom on average, but, partly against estimated enthalpies, it put some halides 0.05 to 0.27 too low."}, "notes": ["A learned potential took the relaxation's first steps, and DFT finished it. No distortion of lower symmetry was looked for, except any that an order of spins or orbitals brings, so the crystal may be unstable against one.", "The values with spin–orbit coupling rest on a further run, with no atom moved and the spins started along c. All the others leave it out.", "The hull is built from a list of measured and predicted phases of these elements, in the same method. Most of those were relaxed by a learned potential and then loosely by DFT, which in a few left the potential's cell as it was.", "The energies of the metals with a U, and of O₂, F₂ and Cl₂, each have a shift that is fitted to measured formation enthalpies.", "A label such as O1 counts that element's sites, in the structure's order.", "The formation energy is relative to bcc Cs, Np's fitted energy, rhombohedral Sb and O₂'s fitted energy.", "Our list of phases has no other structure of this formula, so none was compared.", "The moments on neptunium are the spins alone, without the orbital moment, which opposes the spin and is usually as large or larger. The real moments on neptunium, and their order, may be quite different, or they may vanish.", "Neptunium has no stable isotope, so this crystal is radioactive.", "The formation energy isn't corrected for spin–orbit coupling.", "In our tests on NpO₂ and PuO₂, the gap in r²SCAN+U was 0.9 to 1.4 eV too narrow (against the measured gaps in McCleskey et al., J. Appl. Phys. 113, 013515, 2013).", "With spin–orbit coupling a gap in r²SCAN+U is usually too narrow, so it needn't be nearer the real one than the gap without.", "r²SCAN+U can choose the wrong magnetic order, or give one to a crystal that really has none."], "caution": "Some of these results are doubtful; see the notes after them.", "structure": {"cell": {"a": 7.309, "b": 7.828, "c": 10.725}, "sites": [["Cs", "4e", 0, 0.25, 0.6145], ["Np", "4a", 0, 0, 0], ["Sb", "4c", 0.25, 0.25, 0.25], ["O", "4e", 0, 0.25, 0.3158], ["O", "4e", 0, 0.25, 0.9304], ["O", "16j", 0.1962, 0.0683, 0.1253]], "relaxed_in": "r²SCAN+U (U = 1 eV on Np)", "before_relaxation": {"source": "a calculated one from the Alexandria database", "space_group": "Imma", "cell": {"a": 7.395, "b": 7.901, "c": 10.865}, "sites": [["Cs", "4e", 0, 0.25, 0.6154], ["Np", "4a", 0, 0, 0], ["Sb", "4c", 0.25, 0.25, 0.25], ["O", "4e", 0, 0.25, 0.3186], ["O", "4e", 0, 0.25, 0.933], ["O", "16j", 0.1943, 0.0677, 0.1253]]}}, "values": {"formation_energy_eV_per_atom": -2.361, "energy_above_hull_meV_per_atom": 0, "band_gap_eV": 1.9, "gap_is_direct": true, "least_direct_gap_eV": 1.9, "density_g_per_cm3": 6.36, "volume_Å3_per_atom": 17.04, "magnetic_order": "antiferromagnetic", "kind_of_order_is_decided_in_this_method": true, "net_moment_μB_per_formula_unit": 0.0, "band_gap_with_spin_orbit_eV": 1.75, "dimensions_of_bonding": 3, "is_polar": false, "nearest_neighbours_Å": {"Sb–O": 1.96, "Np–O": 2.04, "Cs–O": 3.2}, "neighbours": {"Cs": "12 O at 3.20 to 3.69 Å [6 more O at 3.98 to 4.01 Å]", "Np": "6 O (4 at 2.04 and 2 at 2.09 Å) [NpO₆ octahedron]", "Sb": "6 O (2 at 1.96 and 4 at 1.99 Å) [SbO₆ octahedron, angles 87 to 93°]", "O1": "2 Sb at 1.96 Å (138° apart) and 1 Cs at 3.20 Å", "O2": "2 Np at 2.09 Å (138° apart) and 3 Cs (1 at 3.39 and 2 at 3.69 Å)", "O3": "1 Sb at 1.99 Å, 1 Np at 2.04 Å and 2 Cs at 3.34 and 3.68 Å"}, "shortest_distances_of_other_pairs_Å": {"Sb–Sb": 3.65, "Np–Sb": 3.79, "Np–Np": 3.91}, "lowest_mixture_of_other_formulas": [{"formula": "Cs2Sb4O11", "space_group": "C2/m", "share_of_atoms": 0.472, "formation_energy_eV_per_atom": -1.786}, {"formula": "Cs2Np2O7", "space_group": "C2/m", "share_of_atoms": 0.306, "formation_energy_eV_per_atom": -2.774, "structure_is_by_analogy": true}, {"formula": "NpO3", "space_group": "I4/mcm", "share_of_atoms": 0.222, "formation_energy_eV_per_atom": -2.846, "structure_is_by_analogy": true}], "energy_above_that_mixture_meV_per_atom": -38}, "notes_on_the_results": {"notes": ["Through its 6 O, Np shares corners with 2 Np (Np–O–Np 138°) and 4 Sb. Through its 6 O, Sb shares corners with 4 Np and 2 Sb (Sb–O–Sb 138°). That count leaves out Cs.", "The relaxed crystal is itself among the listed phases, one built by analogy with a form of CsUSbO₆.", "Occupations of the f shells' natural orbitals, out of 1 for each spin, with U = 1 eV on Np: Np, majority 1.00, 0.38, 0.36, 0.31, 0.15, 0.14, 0.13 and minority 0.29, 0.26, 0.21, 0.14, 0.13, 0.12, 0.00. These 5f orbitals are found without spin–orbit coupling, which would mix them, so the real states are combinations of them.", "The electrons with a U may settle in several states, and this is the lowest that a search found in this cell.", "The band gap is direct, at the zone-boundary point k = (0, 0, 1). Here k is in the reciprocal axes of the conventional cell."]}, "run_times": {"relaxation_and_ground_state": ["The learned potential PET-OMat, first guess at the structure, which DFT may not use (18 atoms): 10 s on 4 vCPUs (Intel Xeon).", "r²SCAN+U single point, 11 runs: from 31 s (18 atoms, 16 k-points, spin-polarised, light settings) to 91 s (36 atoms, 16 k-points, spin-polarised, light settings) on 4 vCPUs (Intel Xeon), summing to 9.9 min.", "r²SCAN+U single point, 7 runs (spin-polarised): from 13 s to 53 s (both of those: 36 atoms, 16 k-points, light settings) on 16 vCPUs, summing to 4.2 min.", "r²SCAN+U search for the lowest filling of the orbitals, 2 runs (18 atoms, 2×2×2 k-mesh, spin-polarised, light settings): 31 s to 3.9 min each on 4 vCPUs (Intel Xeon).", "r²SCAN+U relaxation (18 atoms, 45 k-points, spin-polarised, 6 steps): 37 s on 16 vCPUs (AMD EPYC).", "r²SCAN+U single point with band energies, 3 runs (18 atoms, spin-polarised): from 21 s (5×5×5 k-mesh, bands at 5 k-points) to 30 s (5×5×5 k-mesh, bands at 78 k-points) on 16 vCPUs, summing to 78 s.", "r²SCAN+U+SOC single point with band energies, 2 runs (18 atoms, 3×3×3 k-mesh): 1.7 min (bands at 10 k-points) and 5.7 min (with a search for the band edges over many further k-points) on 16 vCPUs (Intel Xeon).", "Together these used 4.6 vCPU-hours."]}}